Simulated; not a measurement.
{"formula": "K2NpBr2Cl4", "space_group": "I4/mmm", "property": "magnetic ground state among collinear orders", "method": {"name": "r²SCAN+U (U = 1 eV on Np)", "program": "dft", "known_error": "Our tests don't give its error for the magnetic order of a compound of Np or Pu, and it can choose the wrong order, or give one to a crystal that really has none."}, "notes": ["The moments are spins alone, and a site's is that within a sphere whose radius is about 0.4 of its atom's shortest bond.", "The values with spin–orbit coupling rest on a further run, with no atom moved and the spins started along c. All the others leave it out. A small change in an actinide's spin doesn't show that the coupling matters little.", "The moments on neptunium are the spins alone, without the orbital moment, which opposes the spin and is usually as large or larger. The real moments on neptunium, and their order, may be quite different, or they may vanish.", "With spin–orbit coupling a gap in r²SCAN+U is usually too narrow, so it needn't be nearer the real one than the gap without."], "caution": "Some of these results are doubtful; see the notes after them.", "structure": {"cell": {"a": 7.325, "c": 10.893}, "sites": [["K", "4d", 0, 0.5, 0.25], ["Np", "2a", 0, 0, 0], ["Br", "4e", 0, 0, 0.2551], ["Cl", "8h", 0.2501, 0.2501, 0]], "relaxed_in": "r²SCAN+U (U = 1 eV on Np)", "starting_structure": "a calculated one from the Alexandria database"}, "values": {"magnetic_order": "antiferromagnetic", "kind_of_order_is_decided_in_this_method": false, "net_moment_μB_per_formula_unit": 0.0, "site_moments_μB": {"Np": [2.87, -2.87]}, "with_spin_orbit": {"sizes_of_spin_moments_μB": {"Np": 2.73}}, "without_it_on_the_same_k_points": {"sizes_of_spin_moments_μB": {"Np": 2.87}}, "list_of_orders": [{"order": "the ground state's order (spins opposed in none of the Np–Np pairs at 7.32 Å and all at 7.52 Å)", "energy_meV_per_magnetic_atom": -0.3}, {"order": "spins opposed in all of the Np–Np pairs at 7.32 Å and half at 7.52 Å", "energy_meV_per_magnetic_atom": -0.3}, {"order": "spins opposed in half of the Np–Np pairs at 7.32 Å and half at 7.52 Å", "energy_meV_per_magnetic_atom": -0.2}, {"order": "parallel spins", "energy_meV_per_magnetic_atom": 0}]}, "ground_state": {"method": "r²SCAN+U", "program": "dft", "energy_above_hull_meV_per_atom": 36}, "notes_on_the_results": {"notes": ["By their coarse meshes of k-points, the list's energies can be several meV off.", "The magnetic order is undecided, since the lowest states are too close to rank with confidence. One of them has a net moment of 3.0 μB per formula unit, and the values are for another. Spins are parallel out to 7.32 Å, and opposed in all of the Np–Np pairs at 7.52 Å and in none at 10.36 Å. The spins form alternating (001) layers, 5.4 Å apart. With its spins parallel, the net moment is 3.00 μB per formula unit, which counts the spin outside the spheres too. The spins lie 7.3 Å or more apart and hardly couple, so they would be paramagnetic at all but the lowest temperatures.", "This is the lowest state found from five collinear starts. The list's distances and energies, per Np, are from rougher runs with fewer k-points, on the structure relaxed from parallel spins. With the full k-points, and relaxed only where that promised a gain, this state lies 0.3 meV per Np below parallel spins. Relaxing this order promised next to no gain, so its structure is the one to which the parallel start relaxed. The gap depends on the order: in r²SCAN+U and on the same k-points, another state, with a net moment of 3.0 μB per formula unit, has a gap that is 0.18 eV narrower. The list leaves out the state without moments, which lies at +2797.", "The electrons with a U may settle in several states, and this is the lowest that a search found in this cell. A run that starts from free atoms' orbitals, with high parallel spins, ends instead in another insulating state. That lies 76 meV per atom above the lowest state that a search of the orbitals finds, with both on a starting guess that a learned potential had relaxed and DFT hadn't."]}}